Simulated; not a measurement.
{"formula": "LiPbBrCl2", "space_group": "Cmcm", "property": "relaxed structure and formation energy", "method": {"name": "r²SCAN+rVV10", "program": "dft"}, "notes": ["A learned potential took the relaxation's first steps, and DFT finished it. No distortion of lower symmetry was looked for, except any that an order of spins or orbitals brings, so the crystal may be unstable against one.", "The values with spin–orbit coupling rest on a further run, with no atom moved. All the others leave it out. In our tests on four compounds of Pb, formation energies lay 0.12 eV per atom below measured enthalpies on average without the coupling, and 0.03 below with it.", "The hull is built from a list of measured and predicted phases of these elements, in the same method. Most of those were relaxed by a learned potential and then loosely by DFT, which in a few left the potential's cell as it was.", "Without spin–orbit coupling, which lowers free atoms of Tl, Pb, Bi and Po, the cohesive energy is too high.", "The formation energy is relative to bcc Li, fcc Pb, solid Br₂ and Cl₂ molecules.", "Our list of phases has no other structure of this formula, so none was compared.", "Without spin–orbit coupling, the gap in r²SCAN+rVV10 of a halide of Tl or Pb is typically about 10% too narrow.", "With spin–orbit coupling a gap in r²SCAN+rVV10 is usually too narrow, so it needn't be nearer the real one than the gap without."], "values": {"formation_energy_eV_per_atom": -1.564, "energy_above_hull_meV_per_atom": 52, "cohesive_energy_eV_per_atom": 3.33, "band_gap_eV": 3.78, "gap_is_direct": false, "least_direct_gap_eV": 3.97, "density_g_per_cm3": 4.74, "volume_Å3_per_atom": 25.59, "magnetic_order": "none", "formation_energy_with_spin_orbit_eV_per_atom": -1.503, "band_gap_with_spin_orbit_eV": 3.39, "least_direct_gap_with_spin_orbit_eV": 3.45, "dimensions_of_bonding": 3, "is_polar": false, "nearest_neighbours_Å": {"Li–Cl": 2.46, "Li–Br": 2.84, "Pb–Cl": 2.91}, "neighbours": {"Li": "2 Cl at 2.46 Å (180° apart) and 4 Br at 2.84 Å [LiCl₂Br₄ octahedron, angles 86 to 94°]", "Pb": "6 Cl (4 at 2.91 and 2 at 3.16 Å) and 1 Br at 2.92 Å", "Br": "4 Li at 2.84 Å and 1 Pb at 2.92 Å", "Cl": "1 Li at 2.46 Å and 3 Pb (2 at 2.91 and 1 at 3.16 Å)"}, "shortest_distances_of_other_pairs_Å": {"Li–Li": 3.85}, "lowest_mixture_of_other_formulas": [{"formula": "PbBrCl", "space_group": "Pnma", "share_of_atoms": 0.6, "formation_energy_eV_per_atom": -1.278, "structure_is_from": "the Materials Project"}, {"formula": "LiCl", "space_group": "Fm-3m", "share_of_atoms": 0.4, "formation_energy_eV_per_atom": -2.126, "structure_is_from": "the Materials Project"}], "energy_above_that_mixture_meV_per_atom": 52}, "structure": {"cell": {"a": 4.163, "b": 15.956, "c": 7.706}, "sites": [["Li", "4a", 0, 0, 0], ["Pb", "4c", 0, 0.3126, 0.25], ["Br", "4c", 0, 0.4953, 0.25], ["Cl", "8f", 0, 0.1544, 0.4959]], "relaxed_in": "r²SCAN+rVV10", "before_relaxation": {"source": "a calculated one from the Alexandria database", "space_group": "Cmcm", "cell": {"a": 4.289, "b": 16.097, "c": 7.884}, "sites": [["Li", "4a", 0, 0, 0], ["Pb", "4c", 0, 0.3143, 0.25], ["Br", "4c", 0, 0.4956, 0.25], ["Cl", "8f", 0, 0.1542, 0.5033]]}}, "notes_on_the_results": {"notes": ["Through its 4 Br and 2 Cl, Li shares edges with 4 Li and 4 Pb, and corners with 4 Li (Li–Br–Li 177°) and 2 Pb. Through its 1 Br and 6 Cl, Pb shares edges with 4 Li and 6 Pb, and corners with 2 Li.", "No moments survive from a start with parallel spins.", "The band gap is indirect, from the zone-boundary point k = (0, 1, 0) to a point near k = (0.35, 1, 0). The least direct gap lies at a point near k = (0.35, 1, 0). Here k is in the reciprocal axes of the conventional cell."], "on_the_method": {"known_error": "On compounds with a large volume per atom in our tests, it missed measured formation enthalpies by 0.06 eV per atom and volumes by 1.7% on average. Its competing phases and elements may have used any of our builds. Put on one zero, their energies agreed within 0.13 meV per atom in nine of ten, but about one magnetic run in fifty ended in another state."}}, "run_times": {"relaxation_and_ground_state": ["The learned potential PET-MAD, first guess at the structure, which DFT may not use (10 atoms): 16 s on 4 vCPUs (AMD EPYC).", "r²SCAN+rVV10 single point, 2 runs (10 atoms): 4 s (24 k-points) and 18 s (40 k-points, spin-polarised) on 4 vCPUs.", "r²SCAN+rVV10 relaxation (10 atoms, 40 k-points, 8 steps): 28 s on 4 vCPUs (Intel Xeon).", "r²SCAN+rVV10 relaxation (10 atoms, 160 k-points, 2 steps): 9 s on 16 vCPUs (Intel Xeon).", "r²SCAN+rVV10 single point with band energies (10 atoms, 40 k-points, bands at 67 k-points): 9 s on 16 vCPUs (Intel Xeon).", "r²SCAN+rVV10 single point with band energies (10 atoms, 40 k-points, bands at 22 k-points): 7 s on 4 vCPUs (AMD EPYC).", "r²SCAN+rVV10+SOC single point with band energies, 2 runs (10 atoms, 24 k-points): 5 s (bands at 12 k-points) and 8 s (with a search for the band edges over many further k-points) on 16 vCPUs.", "Together these used 13 vCPU-minutes."]}}